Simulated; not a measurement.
{"material": "amorphous Ho₀.₅Sr₀.₅O₁.₀₇N₀.₁₂ on GaN", "family": "amorphous insulators on GaN and silicon carbide", "design": {"channel": "GaN", "host": "Sr", "guest": "Ho", "share": 0.5, "nitrogen": 0.1}, "what": "one cell of amorphous Ho₀.₅Sr₀.₅O₁.₀₇N₀.₁₂", "formula": "Ho23Sr23N5O50", "method": "Quenched from the melt with the learned potential PET-MAD, which also gave the vibrations, and relaxed with its cell in r²SCAN (our DFT code). The gap with vibrations is from one snapshot, so its difference from the gap at rest is noisy. A gap is at Γ. It passes over one filled level for every 20 anions, and up to as many empty ones that are spread over fewer than ten atoms. The optical permittivity is from r²SCAN in VASP.", "check_against_measurements": {"summary": "Barriers for holes were compared with 18 photoemission values from three groups, mostly of simple oxides on GaN. A change of insulator within one group's values was 0.63 eV off, against 1.03 eV for predicting no change, but among the metal oxides alone it was hardly better than predicting no change. Barriers for electrons failed the same check (1.6 eV off, no better than no change), and oxynitrides, the interface's own dipole and the other properties are unchecked.", "properties": {"barrier for holes": {"bar": "missed, with an error in a change of 0.63 eV, where 0.5 was allowed and predicting no change gives 1.03", "least_change_taken_as_resolved": "0.65 eV"}}, "failed": {"barrier for electrons": "an error in a change of 1.63 eV, against a bar of 0.50 and 1.60 for predicting no change"}}, "known_limit": "Against 12 measured cases on GaN and SiC, ten of this method's conduction edges were within about 0.8 eV, as often high as low. MgO's was about 3 eV too low, and that of an oxide of Al and Ti 1.5 eV too high. So a change in the barrier for electrons between insulators was no better than predicting none. Where our DFT code holds a lanthanide's 4f shell in the core, it uses pslibrary's PAW files with an added f projector. That projector was set by agreement with VASP, so a repeat in VASP isn't wholly independent.", "caveats": ["The learned potential treated Ho as Y. DFT has Ho with its 4f shell in the core, so the edges leave out any 4f levels.", "By our own rule, a cell is partly crystallised if its cations' strongest Bragg peak is over half a perfect crystal's. Glassy ones have 0.15 to 0.4 of it, and some lie between.", "The hybrid's gaps of these glasses can miss those of real films by about 2 eV either way. Silica's is 9.9 eV against a measured 8.9 (Afanas'ev and Stesmans, 2000), and MgO's barriers on GaN are 2.3 eV for holes and 0.1 for electrons, against a measured 1.2 and 2.8 (Supardan and colleagues, 2019)."], "quench_ps": 13.8, "partly_crystallised": false, "density_g_cm3": 6.442, "optical_permittivity_zz": 3.766, "gap_ev": {"r2scan": 2.649, "hse06": 3.408, "dielectric_dependent_pbe0": 4.247, "dielectric_dependent_pbe0_with_vibrations": 4.029}, "cations": {"Ho": {"anions_around": 5.565, "median_bond_angstrom": 2.249}, "Sr": {"anions_around": 5.565, "median_bond_angstrom": 2.54}}, "largest_force_left_ev_angstrom": 0.04, "structure_from_learned_potential": {"lattice_angstrom": [[12.146, 0.0, 0.0], [0.0, 12.146, 0.0], [0.0, 0.0, 12.146]], "sites_fractional": [["O", 0.3976, 0.7195, 0.8814], ["O", 0.0923, 0.2285, 0.9257], ["O", 0.8369, 0.6565, 0.2919], ["O", 0.7842, 0.9175, 0.1829], ["Sr", 0.3777, 0.3115, 0.5666], ["O", 0.3502, 0.1291, 0.103], ["O", 0.7336, 0.3143, 0.5408], ["O", 0.2821, 0.3767, 0.9928], ["N", 0.0283, 0.4111, 0.7195], ["Ho", 0.4415, 0.4044, 0.0805], ["Ho", 0.3153, 0.6191, 0.5555], ["O", 0.7614, 0.6642, 0.0244], ["O", 0.7888, 0.8832, 0.417], ["Ho", 0.6435, 0.2758, 0.8274], ["Sr", 0.4158, 0.1177, 0.758], ["O", 0.5568, 0.6286, 0.2964], ["Ho", 0.1946, 0.2355, 0.0895], ["O", 0.2674, 0.5179, 0.7135], ["Sr", 0.6785, 0.5513, 0.1741], ["O", 0.2017, 0.2412, 0.2824], ["Sr", 0.3928, 0.9312, 0.507], ["Sr", 0.3987, 0.158, 0.3002], ["Sr", 0.8934, 0.7668, 0.6396], ["Ho", 0.608, 0.1831, 0.5691], ["O", 0.1104, 0.5912, 0.5528], ["Ho", 0.8711, 0.414, 0.5988], ["Ho", 0.1367, 0.3991, 0.5608], ["Sr", 0.5364, 0.087, 0.041], ["O", 0.2578, 0.01, 0.7893], ["O", 0.5061, 0.3282, 0.7188], ["Sr", 0.4367, 0.5289, 0.8292], ["O", 0.7617, 0.3963, 0.7612], ["O", 0.5159, 0.3086, 0.4347], ["Sr", 0.6822, 0.2757, 0.3381], ["Ho", 0.141, 0.8418, 0.4201], ["O", 0.3416, 0.4999, 0.2122], ["Ho", 0.1949, 0.4422, 0.2931], ["Ho", 0.9629, 0.3118, 0.2913], ["Sr", 0.5648, 0.7889, 0.7488], ["Sr", 0.0444, 0.4297, 0.9656], ["O", 0.7415, 0.8725, 0.7088], ["Ho", 0.9768, 0.5901, 0.4208], ["N", 0.29, 0.4558, 0.4501], ["O", 0.8453, 0.4324, 0.984], ["Sr", 0.2088, 0.6633, 0.112], ["Ho", 0.7907, 0.0135, 0.8025], ["Ho", 0.9012, 0.8238, 0.2968], ["Ho", 0.4953, 0.7296, 0.0185], ["O", 0.9233, 0.0906, 0.7089], ["O", 0.9343, 0.1349, 0.3064], ["O", 0.2958, 0.7479, 0.4243], ["O", 0.0675, 0.3736, 0.1555], ["O", 0.4404, 0.1106, 0.5698], ["O", 0.8202, 0.5788, 0.5441], ["O", 0.3793, 0.7942, 0.6533], ["O", 0.5191, 0.5507, 0.0202], ["N", 0.8953, 0.922, 0.9402], ["O", 0.8166, 0.3886, 0.2329], ["O", 0.5901, 0.88, 0.9674], ["O", 0.1019, 0.0801, 0.1181], ["Ho", 0.7563, 0.8396, 0.0238], ["Ho", 0.2678, 0.8274, 0.8006], ["O", 0.1725, 0.8434, 0.9759], ["O", 0.5361, 0.8678, 0.3789], ["Sr", 0.1218, 0.0743, 0.6522], ["O", 0.772, 0.1652, 0.9383], ["Sr", 0.7269, 0.3054, 0.0769], ["Sr", 0.9005, 0.0649, 0.1041], ["Sr", 0.9201, 0.2615, 0.8225], ["O", 0.6296, 0.1176, 0.7437], ["Sr", 0.9291, 0.5556, 0.1437], ["Sr", 0.6839, 0.7018, 0.4359], ["O", 0.0879, 0.591, 0.2713], ["O", 0.2806, 0.9908, 0.338], ["O", 0.0811, 0.0048, 0.4779], ["O", 0.5485, 0.2841, 0.9769], ["O", 0.602, 0.1169, 0.2173], ["O", 0.0725, 0.8887, 0.2629], ["O", 0.5621, 0.3898, 0.2145], ["Ho", 0.6648, 0.9774, 0.3188], ["Ho", 0.0127, 0.7687, 0.9096], ["O", 0.915, 0.6426, 0.7993], ["O", 0.6179, 0.6018, 0.7784], ["Sr", 0.2166, 0.3342, 0.8078], ["N", 0.9961, 0.3999, 0.4461], ["Ho", 0.7762, 0.5566, 0.867], ["O", 0.6918, 0.0976, 0.4451], ["Ho", 0.1139, 0.0767, 0.3106], ["Ho", 0.4628, 0.4722, 0.3583], ["Sr", 0.2552, 0.9436, 0.1326], ["Ho", 0.0881, 0.5927, 0.7271], ["N", 0.101, 0.7799, 0.7479], ["O", 0.4919, 0.5814, 0.512], ["O", 0.986, 0.7683, 0.4518], ["O", 0.3791, 0.7808, 0.1426], ["Ho", 0.4301, 0.748, 0.308], ["Sr", 0.0953, 0.0255, 0.9164], ["O", 0.0585, 0.6189, 0.0019], ["Sr", 0.8773, 0.0518, 0.4981], ["Sr", 0.6224, 0.4778, 0.6192], ["O", 0.2123, 0.2438, 0.6374]]}, "structure_after_r2scan": {"lattice_angstrom": [[11.972, -0.168, 0.039], [-0.168, 11.513, -0.34], [0.039, -0.34, 12.501]], "sites_fractional": [["O", 0.3519, 0.6968, 0.8801], ["O", 0.0695, 0.2618, 0.9298], ["O", 0.8408, 0.6212, 0.2881], ["O", 0.8063, 0.8933, 0.1853], ["Sr", 0.3676, 0.3112, 0.5777], ["O", 0.3573, 0.225, 0.127], ["O", 0.7852, 0.2441, 0.6157], ["O", 0.2964, 0.4041, 0.9756], ["N", 0.0256, 0.4177, 0.7028], ["Ho", 0.4534, 0.3885, 0.0785], ["Ho", 0.3303, 0.6057, 0.5423], ["O", 0.6841, 0.7199, 0.0238], ["O", 0.7768, 0.8933, 0.3973], ["Ho", 0.652, 0.2702, 0.8092], ["Sr", 0.414, 0.0865, 0.7335], ["O", 0.5736, 0.6264, 0.322], ["Ho", 0.1886, 0.2705, 0.0737], ["O", 0.2747, 0.4955, 0.6835], ["Sr", 0.6821, 0.5798, 0.1597], ["O", 0.173, 0.2387, 0.3974], ["Sr", 0.3822, 0.9347, 0.4763], ["Sr", 0.364, 0.2068, 0.3183], ["Sr", 0.8945, 0.7688, 0.6617], ["Ho", 0.6101, 0.1949, 0.5588], ["O", 0.1287, 0.5995, 0.5343], ["Ho", 0.8606, 0.4183, 0.6248], ["Ho", 0.125, 0.3656, 0.5443], ["Sr", 0.496, 0.0857, 0.0323], ["O", 0.2435, 0.0498, 0.8427], ["O", 0.5117, 0.3323, 0.7081], ["Sr", 0.427, 0.5008, 0.8319], ["O", 0.7494, 0.4311, 0.7758], ["O", 0.5801, 0.3611, 0.4734], ["Sr", 0.7384, 0.3108, 0.3471], ["Ho", 0.1305, 0.7659, 0.4219], ["O", 0.3722, 0.5262, 0.2144], ["Ho", 0.2248, 0.5084, 0.3092], ["Ho", 0.0184, 0.2804, 0.3134], ["Sr", 0.5377, 0.8051, 0.723], ["Sr", 0.9542, 0.4476, 0.8993], ["O", 0.7199, 0.8618, 0.662], ["Ho", 0.937, 0.5756, 0.4288], ["N", 0.3308, 0.4473, 0.4389], ["O", 0.798, 0.4781, 0.023], ["Sr", 0.251, 0.6163, 0.0351], ["Ho", 0.7715, 0.9994, 0.7837], ["Ho", 0.9006, 0.8066, 0.3009], ["Ho", 0.5042, 0.7337, 0.9779], ["O", 0.9283, 0.0212, 0.6903], ["O", 0.9612, 0.1044, 0.3507], ["O", 0.305, 0.706, 0.3926], ["O", 0.1279, 0.3861, 0.2002], ["O", 0.4406, 0.1258, 0.5385], ["O", 0.8008, 0.5765, 0.5544], ["O", 0.3584, 0.8937, 0.6835], ["O", 0.5137, 0.548, 0.013], ["N", 0.8729, 0.9163, 0.9213], ["O", 0.8762, 0.2896, 0.2025], ["O", 0.5686, 0.9103, 0.9266], ["O", 0.1085, 0.1077, 0.126], ["Ho", 0.7294, 0.9004, 0.0275], ["Ho", 0.2581, 0.847, 0.8343], ["O", 0.1517, 0.8545, 0.9819], ["O", 0.5302, 0.8715, 0.3462], ["Sr", 0.1361, 0.9989, 0.6689], ["O", 0.7936, 0.1821, 0.8752], ["Sr", 0.7364, 0.2745, 0.0609], ["Sr", 0.9122, 0.0735, 0.1654], ["Sr", 0.9472, 0.2149, 0.7557], ["O", 0.6174, 0.1019, 0.7215], ["Sr", 0.9656, 0.5132, 0.1559], ["Sr", 0.6683, 0.7404, 0.4689], ["O", 0.077, 0.616, 0.3064], ["O", 0.3005, 0.0191, 0.3113], ["O", 0.1747, 0.936, 0.496], ["O", 0.5542, 0.2716, 0.9615], ["O", 0.6666, 0.0672, 0.1306], ["O", 0.0768, 0.8762, 0.2878], ["O", 0.5845, 0.3769, 0.2142], ["Ho", 0.6671, 0.9776, 0.2935], ["Ho", 0.9993, 0.7611, 0.9166], ["O", 0.8923, 0.6364, 0.8199], ["O", 0.5844, 0.6328, 0.8087], ["Sr", 0.2073, 0.3162, 0.8085], ["N", 0.9618, 0.3847, 0.4553], ["Ho", 0.7333, 0.5883, 0.892], ["O", 0.6826, 0.1247, 0.4091], ["Ho", 0.1346, 0.045, 0.3732], ["Ho", 0.4995, 0.4651, 0.3516], ["Sr", 0.2235, 0.9236, 0.1493], ["Ho", 0.1171, 0.5923, 0.7056], ["N", 0.1007, 0.7807, 0.7613], ["O", 0.501, 0.6561, 0.569], ["O", 0.956, 0.763, 0.4697], ["O", 0.3902, 0.7811, 0.1151], ["Ho", 0.4359, 0.7262, 0.2713], ["Sr", 0.0631, 0.0415, 0.9375], ["O", 0.0532, 0.5998, 0.9996], ["Sr", 0.8497, 0.0526, 0.5077], ["Sr", 0.6151, 0.509, 0.6345], ["O", 0.1799, 0.2181, 0.6383]]}, "run_times": ["r²SCAN and HSE06 on the channel's crystal in our DFT code (4 atoms): 11 s on 16 vCPUs (Intel Xeon).", "melt, quench and vibrations of the glass with PET-MAD, 6 runs (101 atoms): 872 to 2,084 s each on 4 vCPUs (AMD EPYC, Intel Xeon).", "r²SCAN relaxation of the glass in our DFT code, 6 runs (101 atoms): 338 to 835 s each on 16 vCPUs (AMD EPYC, Intel Xeon).", "levels of the glass in our DFT code, once with HSE06 and twice with dielectric-dependent PBE0, 6 runs (101 atoms): 311 to 2,455 s each on 16 vCPUs (AMD EPYC, Intel Xeon).", "melt and quench of the insulator on the channel with PET-MAD, 10 runs (282 atoms): 1,030 to 6,044 s each on 16 vCPUs (AMD EPYC, Intel Xeon).", "r²SCAN relaxation of the stack in our DFT code, 10 runs (372 atoms): 423 to 3,792 s each on 16 vCPUs (AMD EPYC, Intel Xeon)."]}